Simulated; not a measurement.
{"formula": "Mg2RhPt", "space_group": "Fm-3m", "property": "surface energy and work function", "of": {"face": "(1 1 0)", "termination": "Mg2RhPt, with Mg2RhPt at 2.20 Å beneath it as cut"}, "method": {"name": "r²SCAN on a slab", "program": "dft", "known_error": "In our r²SCAN tests, work functions were 0.2 eV too low on average and up to 0.7 (37 faces of 16 crystals), and five elements' mean surface energies within 21% of measurement; compounds' are untested."}, "notes": ["The surface stress is rough: in our test on one face of a metal, it went from 0.8 to 1.9 N/m with the mesh and the thickness.", "The cut breaks 14.7 Mg–Mg (3.11 Å), 14.7 Mg–Pt (2.69 Å), 14.7 Mg–Rh (2.69 Å) and 14.7 Rh–Pt (3.11 Å) bonds per nm², for the two new faces together.", "The slab is bare and stoichiometric. A learned potential (PET-OMat) chose its cut and starting positions, from which r²SCAN relaxed it. A reconstruction may have been missed, and no other thickness was tried.", "The values leave out spin–orbit coupling."], "values": {"surface_energy_J_per_m2": 1.68, "work_function_eV": 4.23, "tensile_surface_stress_averaged_over_directions_N_per_m": 1.4, "outer_atoms_move_out_from_slab_middle_A": {"Mg": 0.11, "Rh": -0.13, "Pt": -0.15}}, "structure": {"cell": {"a": 6.21}, "sites": [["Mg", "8c", 0.25, 0.25, 0.25], ["Rh", "4a", 0, 0, 0], ["Pt", "4b", 0.5, 0.5, 0.5]], "relaxed_in": "r²SCAN", "starting_structure": "a calculated one from the Open Quantum Materials Database", "slab": {"atoms": 28, "thickness_A": 15.4, "surface_cell": {"a": 4.39, "b": 6.21, "gamma": 90.0}}}, "ground_state": {"method": "r²SCAN", "program": "dft", "energy_above_hull_meV_per_atom": 0, "magnetic_order": "none"}, "run_times": {"this_property": ["The learned potential PET-OMat, first guess at the structure, which DFT may not use (4 atoms): 10 s on 4 vCPUs (AMD EPYC).", "The learned potential PET-OMat, screening and relaxations of candidate slabs, 3 runs (at most 112 atoms): from 24 s (1 face) to 55 s (8 faces) on 16 vCPUs, summing to 1.7 min.", "r²SCAN relaxation in a fixed cell, 6 runs (cell with vacuum): from 21 s (20 atoms, 81 k-points, 4 steps) to 63 s (40 atoms, 36 k-points, 4 steps) on 16 vCPUs (Intel Xeon), summing to 3.8 min.", "r²SCAN single point, 6 runs: from 22 s (8 atoms, 1,976 k-points) to 97 s (40 atoms, 81 k-points, cell with vacuum) on 16 vCPUs, summing to 5.8 min.", "r²SCAN single point, 5 runs: from 45 s (4 atoms, 3,211 k-points) to 87 s (4 atoms, 3,510 k-points) on 4 vCPUs (Intel Xeon), summing to 5.4 min.", "Together these used 3.4 vCPU-hours.", "These runs were for 6 cuts of its faces together."]}}